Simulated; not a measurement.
{"formula": "Sr2LuSbO6", "space_group": "R-3", "property": "spin–orbit splittings at the band edges", "method": {"name": "r²SCAN with spin–orbit coupling", "program": "dft", "known_error": "In our tests on 11 semiconductors with no atom heavier than tellurium, r²SCAN's split-off energies were typically 5% under the measured ones (in Carrier and Wei, arXiv:cond-mat/0403409), while its gaps are usually too narrow, and its spin splittings have had only one test against measurement (Sakano et al., arXiv:1205.3005)."}, "notes": ["The bands, and so the gap, were made self-consistent with spin–orbit coupling, with no atom moved.", "The crystal has an inversion, which with time reversal keeps every level twofold, so no band's spins are split.", "r²SCAN puts lutetium's filled 4f level too high, so it may form the valence top here or mix into it, where a real crystal's doesn't.", "Coordinates of k are in the reciprocal axes of the conventional cell.", "The remaining notes are on the crystal's structure and ground state.", "The gap in r²SCAN is typically 20 to 30% too narrow, by our tests.", "With spin–orbit coupling a gap in r²SCAN is usually too narrow, so it needn't be nearer the real one than the gap without."], "values": {"r²SCAN_gap_without_the_coupling_eV": 4.39, "r²SCAN_gap_with_the_coupling_eV": 4.25, "valence_top_at": "zone-boundary point k = (0.5, 0, 0.5)", "conduction_bottom_at": "Γ", "valence_spin_splitting_meV": 0, "valence_spin_splitting_coefficient_α_eV_Å": 0, "conduction_spin_splitting_meV": 0, "conduction_spin_splitting_coefficient_α_eV_Å": 0}, "structure": {"cell": {"a": 5.82, "c": 14.072}, "sites": [["Sr", "6c", 0, 0, 0.2524], ["Lu", "3a", 0, 0, 0], ["Sb", "3b", 0, 0, 0.5], ["O", "18f", 0.0187, 0.4458, 0.2473]], "relaxed_in": "r²SCAN", "starting_structure": "a calculated one, made by putting other elements into a structure from the Materials Project or the Crystallography Open Database and relaxing it with the learned potential PET-OMat"}, "ground_state": {"method": "r²SCAN", "program": "dft", "energy_above_hull_meV_per_atom": 0, "magnetic_order": "none"}, "notes_on_the_results": {"notes": ["Without the coupling, neither edge is a threefold level that lies clear of the other bands, so no split-off energy is given."]}, "run_times": {"this_property": ["r²SCAN+SOC single point with band energies (10 atoms, 4×4×4 k-mesh, with a search for the band edges over many further k-points): 5 s on 16 vCPUs (Intel Xeon)."]}}